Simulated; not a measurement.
{"formula": "RbCrO3Cl", "space_group": "P2_1/c", "property": "refractive index and optical absorption", "method": {"name": "r²SCAN by independent particles, moved to HSE06's gap, without excitons, local fields, phonons or spin–orbit coupling", "program": "dft", "known_error": "In our tests on 54 crystals with direct gaps over 1.2 eV, it missed the refractive index measured below the gap by 3% on average, while Abbe numbers were about a quarter too high, and absorption near the edge was often only half the measured."}, "notes": ["The chromate ion also absorbs light below this gap, by an excitation within the ion, so the gap is no edge of absorption. The onsets and the Abbe number are then too high, and the index too low.", "The onsets share the error of HSE06's gap. We have no test on chromates, and in our tests on 35 oxides of other early transition metals with wide gaps, HSE06 lay 1.0 eV above the measured edge of absorption on average.", "Coordinates of k are in the reciprocal axes of the conventional cell.", "The remaining notes are on the crystal's structure and ground state.", "In a chromate or an alkali metal's vanadate, the gap in r²SCAN can be too wide, as four were by 15 to 23% in our tests."], "structure": {"cell": {"a": 8.038, "b": 7.583, "c": 8.023, "beta": 90.9}, "sites": [["Rb", "4e", 0.1833, 0.1446, 0.1353], ["Cr", "4e", 0.2223, 0.6275, 0.1299], ["Cl", "4e", 0.4521, 0.7213, 0.6411], ["O", "4e", 0.0718, 0.7341, 0.6178], ["O", "4e", 0.2072, 0.5113, 0.2953], ["O", "4e", 0.2233, 0.5011, 0.9707]], "relaxed_in": "r²SCAN", "starting_structure": "a measured one from the Crystallography Open Database"}, "values": {"refractive_index_at_long_wavelengths": 1.83, "electronic_permittivity": 3.34, "refractive_index_at_589_nm": 1.88, "refractive_index_at_589_nm_by_polarisation": {"perpendicular to the bc plane": 1.84, "along b": 1.9, "along c": 1.91}, "birefringence_at_long_wavelengths": 0.065, "birefringence_at_589_nm": 0.071, "abbe_number": 21, "onset_of_direct_absorption_at_1_per_μm_eV": 4.4, "onset_above_band_gap_eV": 0.01, "onset_of_direct_absorption_at_10_per_μm_eV": 4.48, "direct_absorption_at_589_nm_per_μm": 0, "efficiency_of_an_ideal_solar_cell_0.5_μm_thick_by_direct_absorption_percent": 0.0}, "ground_state": {"method": "r²SCAN", "program": "dft", "energy_above_hull_meV_per_atom": 5, "magnetic_order": "none"}, "notes_on_the_results": {"notes": ["Every transition is moved up by 1.26 eV, which makes the least direct gap 4.40 eV, as in HSE06. That is also its band gap, to within 0.02 eV.", "The transition across r²SCAN's least direct gap, at the zone-boundary point k = (0.5, 0, 0), is weak: its Kane energy 2|p|²/m is 0.10 eV, as a mean over polarisations. That is summed over the 2 transitions within about 0.03 eV of the lowest. The first transition at that point whose mean Kane energy is 1 eV or more lies 1.41 eV higher. But absorption is strong just above that gap, so the transition across the least direct gap doesn't describe the edge.", "Some polarisation reaches 1 per μm at 4.40 eV, and at 4.48 eV all of them do, a spread of 0.08 eV. The first polarisation lies at 8° from c and the last along b, 90° apart.", "Up to 11 eV, the mean ε₂, smoothed, has 6 peaks, of which the lowest in energy and the most prominent are 4.7 at 5.0 eV, 3.6 at 5.8 eV, 6.1 at 7.6 eV and 2.3 at 9.8 eV."]}, "run_times": {"this_property": ["HSE06 single point with band energies (24 atoms, 12 k-points, bands at 6 k-points): 37 s on 16 vCPUs (AMD EPYC).", "r²SCAN single point with independent-particle optics, 2 runs (24 atoms, 36 k-points): 41 s (1 k-point for the optics, 64 empty bands) and 10 min (114 empty bands) on 4 vCPUs (AMD EPYC).", "Together these used 55 vCPU-minutes."]}}